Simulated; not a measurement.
{"material": "Cmcm NbB(001) on P6₃/mmc Re(10-10)", "family": "joints between two conductors", "design": {"substrate": "Re", "film": "NbB", "fit": 1}, "method": "One abrupt interface between two stoichiometric slabs in vacuum, at 0 K, with the film strained to the substrate. Indices are on the axes of each space group's standard setting. Each crystal was relaxed beforehand in r²SCAN+rVV10 in VASP. The learned potential PET-MAD ranked its faces and endings, and with D3 chose the arrangement, and but for magnetic metals and some other magnets set the film's thinning and inner displacements and each slab's far face, which DFT holds as they are. r²SCAN+rVV10 in our DFT code (PAW, 480 eV, dipole correction) relaxed up to 6 Å on each side of the interface, and the same atoms of each slab alone, for up to three pairs of endings. The values are those of the pair with the highest work of separation less the cost of its two cuts, which is the potential's less what the bare slabs gain in DFT.", "check_against_measurements": {"summary": "The works were compared with published values for 30 pairs. The 6 pairs of solid elements, whose values rest on estimated surface energies, were 0.27 J/m² off (root mean square), but the 24 of a metal on a carbide, nitride or boride, mostly measured as liquid drops and then raised by 28% (the median by which the solid metals' calculated surface energies exceed their liquids' measured surface tensions), were 1.3 J/m² too high on average, and their differences hardly beat predicting none (1.15 against 1.26 J/m²). The work functions of 41 faces, nearly all of elements, were 0.31 eV off, and 0.11 eV too low on average. Works between other compounds, and the distance, are unchecked. About a fifth of the library was added after this comparison: most of its magnets, ordered alloys and semimetals, every crystal of over 24 atoms, and those with Pr, Nd or a noble gas.", "properties": {"work of separation": {"bar": "missed, with an error in a change of 1.18 J/m², against a bar of 0.45 and 1.44 for predicting no change", "least_change_taken_as_resolved": "1.45 J/m²"}, "contact potential": {"bar": "missed, with an error in a change of 0.41 eV, against a bar of 0.30 and 0.82 for predicting no change", "least_change_taken_as_resolved": "0.45 eV"}}}, "warnings": ["Nothing tests how far the two crystals would react in time, or whether this interface could be grown. Other faces, endings or oxygen contents can give very different values."], "substrate": {"formula": "Re", "space_group": "P6_3/mmc", "lattice_lengths_A": [2.751, 2.751, 4.448], "face": "(10-10)", "cells_in_the_ending": 1, "outer_planes_before_relaxing": "Re, Re at 0.8 Å, Re at 2.4 Å", "bare_work_function_eV": 4.82}, "film": {"formula": "NbB", "space_group": "Cmcm", "lattice_lengths_A": [3.292, 8.725, 3.164], "face": "(001)", "cells_in_the_ending": 1, "outer_planes_before_relaxing": "NbB, NbB at 1.6 Å", "on_the_relaxed_bare_face": "each element's outermost atom lies at a depth of 0.0 Å for Nb and 0.1 Å for B", "note": "The lattice lengths are the unstrained crystal's, and the bare levels the strained film's.", "bare_work_function_eV": 3.55}, "fit": "5 cells of NbB(001) on 6 of Re(10-10), with [010] along [0001], in 73.4 Å² and 140 atoms; the film is strained by +2.0% and +0.3% in the plane and −0.4% along its normal", "values": {"work_of_separation_J_per_m2": 5.92, "shortest_distance_across_A": 2.06, "contact_potential_eV": -1.28}, "standard_errors": {}, "definitions": {"work_of_separation_J_per_m2": "The energy to part the interface into two relaxed slabs, with the film still strained.", "shortest_distance_across_A": "The shortest distance between an atom of the substrate and one of the film.", "contact_potential_eV": "The film's work function less the substrate's, on the bare faces that join."}, "search": ["the learned potential PET-MAD, with D3's dispersion, relaxed 32 placings, and has a work of separation of 6.52 J/m² for this one", "Re ends, before relaxing and in one cell of its face, in Re, Re at 0.8 Å, Re at 2.4 Å", "NbB ends, before relaxing and in one cell of its face, in NbB, NbB at 1.6 Å"], "other_endings": [], "bonding": "shortest distance across 2.06 Å (B–Re, the film's atom first); contacts within 1.17 times their covalent radii and 0.7 Å of both atoms' shortest: B–Re 10.9 per nm² at 2.06–2.40 Å, Nb–Re 12.3 per nm² at 2.66–3.28 Å", "structure": {"cell_A": [[0.0, 8.896, 0.0], [-8.253, -4.448, 0.0], [0.0, 0.0, 36.0]], "symbols": "Re Re Re Re Re Re Re Re Re Re Re Re Re Re Re Re Re Re Re Re Re Re Re Re Re Re Re Re Re Re Re Re Re Re Re Re Re Re Re Re Re Re Re Re Re Re Re Re Re Re Re Re Re Re Re Re Re Re Re Re Nb B Nb B Nb B Nb B Nb B Nb B Nb B Nb B Nb B Nb B Nb B Nb B Nb B Nb B Nb B Nb B Nb B Nb B Nb B Nb B Nb B Nb B Nb B Nb B Nb B Nb B Nb B Nb B Nb B Nb B Nb B Nb B Nb B Nb B Nb B Nb B Nb B Nb B Nb B Nb B", "substrate_atoms": 60, "positions_from_the_learned_potential_A": [[-2.75, 3.33, 6.55], [-4.13, 1.11, 7.19], [-4.13, 3.33, 8.77], [-5.5, 1.11, 9.59], [-2.75, 3.34, 11.19], [-4.12, 1.1, 11.98], [-4.12, 3.33, 13.52], [-5.51, 1.09, 14.38], [-2.75, 3.25, 15.81], [-4.21, 1.2, 16.94], [-2.75, -1.12, 6.55], [-4.13, 5.56, 7.19], [-4.13, -1.12, 8.77], [-5.5, 5.56, 9.59], [-2.75, -1.11, 11.19], [-4.12, 5.56, 11.97], [-4.11, -1.1, 13.62], [-5.49, 5.6, 14.33], [-2.75, -1.09, 16.09], [-4.09, 5.39, 16.68], [-8.25, -1.12, 6.55], [-1.38, 1.11, 7.19], [-1.38, 3.33, 8.77], [-2.75, 1.11, 9.59], [-0.0, 3.34, 11.19], [-1.38, 1.09, 11.98], [-1.38, 3.33, 13.52], [-2.75, 1.03, 14.45], [-0.02, 3.32, 15.8], [-1.29, 1.2, 16.94], [-8.25, 3.33, 6.55], [-1.38, 5.56, 7.19], [-1.38, 7.78, 8.77], [-2.75, 5.56, 9.59], [-0.0, 7.78, 11.19], [-1.38, 5.57, 11.97], [-1.39, 7.8, 13.62], [-2.75, 5.6, 14.34], [-8.22, 3.41, 15.98], [-1.41, 5.39, 16.68], [-5.5, -1.12, 6.55], [-6.88, -3.34, 7.19], [-6.88, -1.12, 8.77], [-8.25, -3.34, 9.59], [-5.5, -1.11, 11.19], [-6.88, -3.33, 11.97], [-6.86, -1.1, 13.56], [-8.23, -3.35, 14.38], [-5.54, -1.04, 15.98], [-6.76, -3.26, 16.71], [-5.5, 3.33, 6.55], [-6.88, 1.11, 7.19], [-6.88, 3.33, 8.77], [-8.25, 1.11, 9.59], [-5.5, 3.34, 11.19], [-6.87, 1.11, 11.97], [-6.89, 3.35, 13.56], [-0.01, 5.6, 14.33], [-5.49, 3.32, 15.8], [-6.99, 1.19, 16.71], [-6.05, -3.17, 29.45], [-6.05, -0.32, 29.38], [-7.7, -1.23, 27.96], [-7.7, -3.83, 27.88], [-6.05, -3.08, 26.34], [-6.05, -0.43, 26.33], [-7.7, -1.22, 24.76], [-7.7, -3.87, 24.76], [-6.06, -3.08, 23.19], [-6.05, -0.44, 23.18], [-7.69, -1.22, 21.59], [-7.71, -3.87, 21.6], [-6.11, -3.07, 20.02], [-6.04, -0.45, 19.99], [-7.74, -1.14, 18.4], [-7.82, -3.88, 18.47], [-4.4, 1.28, 29.45], [-4.4, 4.13, 29.38], [-6.05, 3.21, 27.96], [-6.05, 0.62, 27.88], [-4.4, 1.37, 26.34], [-4.4, 4.02, 26.33], [-6.05, 3.23, 24.76], [-6.05, 0.58, 24.76], [-4.4, 1.37, 23.18], [-4.4, 4.01, 23.19], [-6.06, 3.23, 21.59], [-6.04, 0.58, 21.6], [-4.37, 1.37, 20.0], [-4.4, 4.0, 20.09], [-6.01, 3.31, 18.4], [-5.93, 0.57, 18.47], [-2.75, 5.73, 29.45], [-2.75, -0.32, 29.38], [-4.4, -1.23, 27.96], [-4.4, 5.06, 27.88], [-2.75, 5.82, 26.34], [-2.75, -0.43, 26.33], [-4.4, -1.22, 24.76], [-4.4, 5.03, 24.76], [-2.75, 5.82, 23.2], [-2.75, -0.44, 23.18], [-4.41, -1.21, 21.6], [-4.41, 5.03, 21.64], [-2.75, 5.83, 20.07], [-2.75, -0.47, 20.01], [-4.41, -1.33, 18.47], [-4.4, 5.05, 18.71], [-1.1, 1.28, 29.45], [-1.1, 4.13, 29.38], [-2.75, 3.21, 27.96], [-2.75, 0.62, 27.88], [-1.1, 1.37, 26.34], [-1.1, 4.02, 26.33], [-2.75, 3.23, 24.76], [-2.75, 0.58, 24.76], [-1.1, 1.37, 23.18], [-1.09, 4.01, 23.19], [-2.75, 3.22, 21.61], [-2.75, 0.57, 21.6], [-1.13, 1.37, 20.0], [-1.09, 4.01, 20.09], [-2.75, 3.33, 18.46], [-2.75, 0.45, 18.45], [-7.7, 1.28, 29.45], [-7.7, 4.13, 29.38], [-1.1, 7.66, 27.96], [-1.1, 5.06, 27.88], [-7.7, 1.37, 26.34], [-7.7, 4.02, 26.33], [-1.1, 7.67, 24.76], [-1.1, 5.03, 24.76], [-7.69, 1.37, 23.19], [-7.7, 4.01, 23.18], [-1.09, 7.68, 21.6], [-1.09, 5.03, 21.63], [-7.64, 1.38, 20.01], [-7.71, 3.99, 19.99], [-1.09, 7.57, 18.47], [-1.1, 5.05, 18.71]], "relaxed_positions_A": [[-2.75, 3.33, 6.55], [-4.13, 1.11, 7.19], [-4.13, 3.33, 8.77], [-5.5, 1.11, 9.59], [-2.75, 3.34, 11.19], [-4.12, 1.11, 12.0], [-4.12, 3.34, 13.54], [-5.49, 1.1, 14.42], [-2.75, 3.26, 15.82], [-4.21, 1.18, 16.96], [-2.75, -1.12, 6.55], [-4.13, 5.56, 7.19], [-4.13, -1.12, 8.77], [-5.5, 5.56, 9.59], [-2.75, -1.11, 11.19], [-4.12, 5.56, 11.98], [-4.11, -1.12, 13.6], [-5.5, 5.6, 14.33], [-2.75, -1.12, 16.05], [-4.09, 5.42, 16.74], [-8.25, -1.12, 6.55], [-1.38, 1.11, 7.19], [-1.38, 3.33, 8.77], [-2.75, 1.11, 9.59], [0.0, 3.34, 11.19], [-1.38, 1.11, 12.0], [-1.38, 3.34, 13.54], [-2.75, 1.04, 14.48], [-0.02, 3.31, 15.82], [-1.29, 1.19, 16.96], [-8.25, 3.33, 6.55], [-1.38, 5.56, 7.19], [-1.38, 7.78, 8.77], [-2.75, 5.56, 9.59], [0.0, 7.78, 11.19], [-1.38, 5.56, 11.98], [-1.38, 7.77, 13.6], [-2.75, 5.61, 14.32], [-8.2, 3.37, 15.98], [-1.42, 5.4, 16.73], [-5.5, -1.12, 6.55], [-6.88, -3.34, 7.19], [-6.88, -1.12, 8.77], [-8.25, -3.34, 9.59], [-5.5, -1.11, 11.19], [-6.88, -3.34, 11.99], [-6.86, -1.12, 13.56], [-8.27, -3.35, 14.41], [-5.55, -1.08, 15.97], [-6.77, -3.28, 16.72], [-5.5, 3.33, 6.55], [-6.88, 1.11, 7.19], [-6.88, 3.33, 8.77], [-8.25, 1.11, 9.59], [-5.5, 3.34, 11.19], [-6.87, 1.11, 11.99], [-6.89, 3.32, 13.56], [-0.01, 5.59, 14.34], [-5.48, 3.32, 15.82], [-6.99, 1.17, 16.72], [-6.05, -3.2, 29.48], [-6.05, -0.36, 29.41], [-7.7, -1.27, 28.0], [-7.7, -3.86, 27.91], [-6.05, -3.11, 26.37], [-6.05, -0.47, 26.36], [-7.7, -1.25, 24.79], [-7.7, -3.9, 24.79], [-6.05, -3.11, 23.22], [-6.05, -0.45, 23.21], [-7.69, -1.24, 21.62], [-7.71, -3.89, 21.64], [-6.09, -3.1, 20.06], [-6.03, -0.47, 20.03], [-7.72, -1.2, 18.44], [-7.81, -3.88, 18.5], [-4.4, 1.25, 29.48], [-4.4, 4.09, 29.41], [-6.05, 3.18, 28.0], [-6.05, 0.58, 27.91], [-4.4, 1.34, 26.37], [-4.4, 3.98, 26.36], [-6.05, 3.19, 24.79], [-6.05, 0.55, 24.79], [-4.4, 1.34, 23.21], [-4.4, 3.99, 23.22], [-6.06, 3.21, 21.62], [-6.04, 0.56, 21.64], [-4.38, 1.34, 20.04], [-4.41, 3.98, 20.12], [-6.03, 3.26, 18.44], [-5.94, 0.55, 18.5], [-2.75, 5.69, 29.48], [-2.75, -0.36, 29.41], [-4.4, -1.27, 28.0], [-4.4, 5.03, 27.91], [-2.75, 5.78, 26.37], [-2.75, -0.47, 26.36], [-4.4, -1.25, 24.79], [-4.4, 5.0, 24.79], [-2.75, 5.78, 23.23], [-2.75, -0.46, 23.21], [-4.4, -1.24, 21.64], [-4.41, 5.01, 21.67], [-2.75, 5.8, 20.09], [-2.75, -0.49, 20.04], [-4.4, -1.33, 18.49], [-4.41, 5.01, 18.74], [-1.1, 1.25, 29.48], [-1.1, 4.09, 29.41], [-2.75, 3.18, 28.0], [-2.75, 0.58, 27.91], [-1.1, 1.34, 26.37], [-1.1, 3.98, 26.36], [-2.75, 3.19, 24.79], [-2.75, 0.55, 24.79], [-1.1, 1.34, 23.22], [-1.09, 3.99, 23.22], [-2.75, 3.2, 21.63], [-2.75, 0.55, 21.64], [-1.13, 1.34, 20.04], [-1.09, 3.98, 20.12], [-2.75, 3.28, 18.48], [-2.75, 0.46, 18.48], [-7.7, 1.25, 29.48], [-7.7, 4.09, 29.41], [-1.1, 7.63, 28.0], [-1.1, 5.03, 27.91], [-7.7, 1.34, 26.37], [-7.7, 3.98, 26.36], [-1.1, 7.64, 24.79], [-1.1, 5.0, 24.79], [-7.7, 1.33, 23.22], [-7.7, 3.99, 23.21], [-1.09, 7.65, 21.63], [-1.09, 5.01, 21.67], [-7.65, 1.35, 20.06], [-7.72, 3.98, 20.03], [-1.09, 7.56, 18.48], [-1.08, 5.01, 18.73]], "largest_force_eV_per_A": 0.055}, "run_times": ["structure search with the learned potential PET-MAD and D3 (140 atoms): 267 s on 16 vCPUs (AMD EPYC).", "r²SCAN+rVV10 relaxation of a slab in our DFT code, 3 runs (60 to 140 atoms): 45 to 448 s each on 16 vCPUs (AMD EPYC, Intel Xeon).", "r²SCAN+rVV10 single point of a slab in our DFT code, 3 runs (60 to 140 atoms): 57 to 261 s each on 16 vCPUs (AMD EPYC, Intel Xeon)."]}